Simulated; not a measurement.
{"formula": "AgPt3O6", "space_group": "Cmmm", "property": "magnetic ground state among collinear orders", "method": {"name": "r²SCAN", "program": "dft", "known_error": "On oxides and halides that come out as metals without a U in our tests, it told rightly whether a magnet has a net moment or is an antiferromagnet in 25 of 44, and gave moments to 32 of 38 that have no magnetic order. Its competing phases and elements may have used any of our builds. Put on one zero, their energies agreed within 0.13 meV per atom in nine of ten, but about one magnetic run in fifty ended in another state."}, "notes": ["The moments are spins alone, and a site's is that within a sphere whose radius is about 0.4 of its atom's shortest bond.", "A label such as O1 counts that element's sites, in the structure's order.", "The values with spin–orbit coupling rest on a further run, with no atom moved and the spins started along c. All the others leave it out.", "Without a U, r²SCAN can turn an insulating oxide or halide with moments into a metal.", "r²SCAN can give a metal moments that are too large, or that the real one lacks, and can choose the wrong order."], "caution": "Some of these results are doubtful; see the notes after them.", "values": {"magnetic_order": "ferromagnetic", "kind_of_order_is_decided_in_this_method": false, "net_moment_μB_per_formula_unit": 0.6, "magnetisation_T": 0.06, "site_moments_μB": {"Ag": 0.23, "O1": 0.15}, "spin_polarisation_at_fermi_level_percent": -38, "with_spin_orbit": {"sizes_of_spin_moments_μB": {"Ag": 0.23, "O": {"from": 0.0, "to": 0.15}}, "net_spin_moment_μB_per_formula_unit": 0.6}, "without_it_on_the_same_k_points": {"sizes_of_spin_moments_μB": {"Ag": 0.24, "O": {"from": 0.0, "to": 0.16}}, "net_spin_moment_μB_per_formula_unit": 0.62}, "list_of_orders": [{"order": "parallel spins", "energy_meV_per_magnetic_atom": 0}, {"order": "spins opposed in none of the Ag–Ag pairs at 3.12 Å and all at 6.31 Å", "energy_meV_per_magnetic_atom": 0.8}, {"order": "spins opposed in all of the Ag–Ag pairs at 3.12 Å and none at 6.31 Å", "energy_meV_per_magnetic_atom": 2.2}, {"order": "spins opposed in all of the Ag–Ag pairs at 3.12 Å and 1/4 at 6.31 Å", "energy_meV_per_magnetic_atom": 7.1}]}, "structure": {"cell": {"a": 7.252, "b": 10.349, "c": 3.114}, "sites": [["Ag", "2a", 0, 0, 0], ["Pt", "2b", 0.5, 0, 0], ["Pt", "4f", 0.25, 0.25, 0.5], ["O", "4j", 0, 0.1648, 0.5], ["O", "8p", 0.2018, 0.3698, 0]], "relaxed_in": "r²SCAN", "starting_structure": "a calculated one from the Alexandria database"}, "ground_state": {"method": "r²SCAN", "program": "dft", "energy_above_hull_meV_per_atom": 0}, "notes_on_the_results": {"notes": ["By their coarse meshes of k-points, the list's energies can be several meV off.", "The polarisation is averaged over about 0.1 eV, and is negative since it favours the minority spin.", "The magnetic order is undecided, since the lowest states are too close to rank with confidence. One of them has opposed spins and no net moment, and the values are for another.", "No state is clearly lower than this one, of those found from 11 collinear starts. The list's distances and energies, per Ag, are from rougher runs with fewer k-points, on the structure relaxed from parallel spins. With the two compared states relaxed and with the full k-points, the best other state (spins opposed in all of the pairs at 3.12 Å and none at 6.31 Å) lies 0.7 meV per Ag lower. That is so slight that parallel spins are shown by convention. The list leaves out further states, from +8.6 up."]}}